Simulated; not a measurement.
{"material": "amorphous Si₃₅Al₂₈B₂₀Mg₁₇ oxide", "nominal_atomic_percent": {"Al": 10.81, "B": 7.72, "Mg": 6.56, "O": 61.39, "Si": 13.51}, "how_its_cells_were_made": "The learned potential PET-MAD-S 1.6 cooled 6 melts of about 98 atoms (starting temperature 3900 to 4400 K) at 110 to 120 K/ps, with its pressure corrected to DFT's, to 45% of their starting temperature, and then to 300 K in a few ps. VASP, in r²SCAN+rVV10 without spin, then relaxed each glass's atoms and volume at 0 K. Springs kept the hot anions from pairing. So fast a quench leaves more disorder than a real glass has, and the composition may really crystallise or unmix.", "cell": "Number 1 of 6. One cell's values scatter about the glass's.", "atoms_in_the_cell": {"Al": 11, "B": 7, "Mg": 7, "O": 62, "Si": 14}, "structure": {"method": "A learned potential's quench, last relaxed in r²SCAN+rVV10 by our DFT code.", "cubic_cell_side_angstrom": 10.597, "positions_angstrom": {"Al": [[3.81, 0.76, 6.66], [6.34, 1.26, 2.86], [0.95, 1.82, 7.2], [7.07, 5.31, 1.92], [3.56, 8.4, 7.23], [1.59, 5.19, 9.96], [9.46, 6.79, 10.47], [5.14, 5.68, 6.02], [8.1, 4.06, 7.07], [1.16, 10.11, 1.4], [4.04, 5.95, 8.6]], "B": [[1.54, 3.68, 2.67], [4.64, 3.18, 7.76], [7.17, 10.22, 10.26], [3.66, 7.86, 2.97], [0.16, 8.68, 8.48], [4.69, 2.19, 1.54], [2.3, 1.61, 1.66]], "Mg": [[6.43, 2.54, 9.9], [3.24, 1.48, 9.62], [9.15, 9.76, 3.64], [4.75, 6.41, 0.69], [4.87, 2.67, 4.78], [8.65, 7.27, 7.64], [4.79, 9.76, 0.99]], "O": [[8.79, 0.24, 5.06], [10.18, 7.62, 9.06], [0.93, 3.47, 6.58], [5.63, 6.07, 9.4], [7.19, 3.89, 8.58], [8.97, 8.2, 0.73], [4.52, 4.53, 7.49], [0.13, 8.69, 4.76], [6.59, 1.72, 4.55], [0.66, 6.11, 5.72], [2.57, 1.28, 7.77], [7.11, 8.48, 7.66], [8.22, 6.16, 9.39], [6.86, 0.49, 6.79], [1.43, 1.08, 0.44], [4.73, 2.31, 6.69], [7.74, 8.66, 3.03], [4.19, 6.82, 6.98], [0.06, 1.77, 8.75], [9.72, 2.21, 0.65], [3.23, 7.93, 8.95], [1.7, 8.67, 0.67], [1.37, 5.5, 8.24], [1.55, 2.33, 2.55], [6.66, 9.36, 0.6], [0.48, 6.04, 0.55], [5.16, 5.16, 2.2], [1.15, 9.5, 8.95], [8.77, 6.95, 5.31], [6.38, 10.54, 9.2], [6.84, 4.31, 0.39], [8.89, 5.57, 1.36], [4.68, 2.69, 9.03], [4.94, 2.51, 2.82], [1.28, 3.52, 10.32], [3.67, 0.79, 4.88], [3.52, 10.19, 10.15], [4.44, 4.59, 4.75], [4.7, 9.83, 7.23], [4.17, 8.04, 1.72], [5.75, 1.59, 0.9], [10.15, 10.45, 1.94], [10.47, 6.74, 3.18], [8.34, 0.29, 10.45], [8.37, 2.57, 6.32], [5.12, 10.52, 2.82], [10.27, 8.91, 7.2], [7.63, 5.22, 3.58], [2.22, 9.06, 6.39], [6.67, 6.92, 1.26], [2.56, 0.26, 2.35], [0.69, 0.55, 6.02], [5.95, 6.89, 4.91], [0.32, 4.27, 2.64], [3.31, 8.91, 3.81], [3.26, 5.6, 10.15], [6.99, 5.17, 6.19], [9.5, 5.1, 7.28], [3.37, 6.65, 3.52], [3.44, 2.14, 0.98], [7.98, 1.05, 2.37], [2.71, 4.34, 2.76]], "Si": [[0.72, 9.56, 6.09], [0.5, 4.98, 6.96], [7.57, 8.23, 1.52], [2.44, 9.02, 9.86], [10.35, 7.05, 4.76], [3.69, 10.45, 3.57], [6.37, 9.86, 7.66], [7.75, 1.25, 5.64], [3.99, 5.17, 3.3], [6.97, 5.18, 9.6], [0.39, 2.22, 10.23], [9.05, 0.85, 1.23], [10.35, 5.62, 2.01], [7.36, 6.16, 4.84]]}}, "density": {"method": "The volume that VASP's r²SCAN+rVV10 gave after the learned potential's quench.", "known_error": "It was 4% from the measured density (root mean square) in 45 oxide glasses and dense films.", "g_per_cm3": 2.69}, "thermal_conductivity": {"method": "Calculated by the harmonic theory of Allen and Feldman, in r²SCAN+rVV10 without spin, by our plane-wave PAW DFT code. That relaxed the cell's atoms again at its volume, to 0.003 eV/Å, and found its force constants by perturbation theory, at 500 eV and Γ. They were interpolated to 4×4×4 wavevectors, with the long-ranged forces of the Born charges. A mode's diffusivity sums its couplings to the others by the heat flux, and we gave that sum's delta function a Gaussian's standard deviation of 1.5 meV, which is four spacings of the lower half of the modes. The modes have Bose–Einstein statistics, and the structure is frozen at every temperature. Anharmonicity, the long free paths of sound waves, any electrons' heat and a film's interfaces are left out.", "known_error": "It usually reads low, and it failed its check on films. For about 55 bulk oxide glasses at room temperature, it gave a median 0.8 of the measured value, and 0.65 to 1.1 for eight in ten. About a quarter of those were measured as diffusivities, which we multiplied by our own heat capacities. For 19 oxide and nitride films the median was 0.8 too, but that range was 0.5 to 1.6, and it predicted the changes between one laboratory's films no better than assuming none. In–Zn and In–Ga–Zn oxides read 0.45 to 0.75, and no oxide of Hf or Zr could be checked. Other temperatures are nearly unchecked, and the cold values can be much lower still, as Si₃N₄'s was at 100 K.", "cautions": ["Some of these results are doubtful; see the notes after them."], "at_300_k_w_per_m_k": 0.999, "along_x_y_and_z_at_300_k_w_per_m_k": [0.98, 0.935, 1.08], "by_temperature_w_per_m_k": {"100 K": 0.449, "150 K": 0.659, "200 K": 0.81, "250 K": 0.919, "300 K": 0.999, "400 K": 1.1, "500 K": 1.17, "600 K": 1.21}, "notes_on_the_results": {"cautions": ["In this cell, some interpolated modes away from Γ are imaginary, and are left out."]}}, "dielectric_response": {"method": "Perturbation theory in r²SCAN+rVV10 by our DFT code, on a shifted 2×2×2 mesh, with the ions' part from the harmonic modes at Γ. One soft mode can dominate that part in a cell.", "known_error": "These weren't themselves checked against measurements. In 356 oxide cells both constants were a median 2% above those of a method in VASP, whose static constant erred by about 25% against measured oxides. That one was 1.6 to 1.8 times too high for five of nine films with much La or Zr, and only 0.4 to 0.6 of the four highest measured constants, those of Nb₂O₅, SrTa₂O₆, LaLuO₃ and a bismuth borate.", "electronic_dielectric_constant": 2.51, "static_dielectric_constant": 7.0, "mean_born_charges_e": {"Al": 2.76, "B": 2.22, "Mg": 2.06, "O": -1.68, "Si": 3.15}}, "run_times": ["r²SCAN+rVV10 relaxation, perturbation theory with a field and Allen–Feldman sums in our DFT code (101 atoms): 395 s on 16 vCPUs (AMD EPYC)."]}